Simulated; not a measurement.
{"formula": "Sc5RuGa2", "space_group": "Pbam", "property": "electric field gradients and quadrupole couplings", "method": {"name": "r²SCAN", "program": "dft", "known_error": "In our tests on 74 crystals, 83 quadrupole couplings of various elements lay typically 10% from the measured ones, and within 25% four times in five, though small ones can be far off."}, "notes": ["The gradients are for atoms at rest. Vzz is the tensor's principal value of largest size. A coupling is the size of eQVzz/h, for the isotope's tabulated quadrupole moment Q (Stone, IAEA, INDC(NDS)-0833, 2021). A site's number counts its element's sites in the structure's order."], "caution": "Some of these results are doubtful; see the notes after them.", "values": {"sites": {"Sc1": {"Vzz_1e21_V_per_m2": 1.36, "asymmetry": 0.45, "isotope": "45Sc", "quadrupole_coupling_size_MHz": 7.23, "highest_NQR_line_MHz": 1.52}, "Sc2": {"Vzz_1e21_V_per_m2": -1.22, "asymmetry": 0.43, "isotope": "45Sc", "quadrupole_coupling_size_MHz": 6.49, "highest_NQR_line_MHz": 1.36}, "Sc3": {"Vzz_1e21_V_per_m2": 2.27, "asymmetry": 0.71, "isotope": "45Sc", "quadrupole_coupling_size_MHz": 12.1, "highest_NQR_line_MHz": 2.45}, "Ru": {"Vzz_1e21_V_per_m2": -12.3, "asymmetry": 0.25, "isotope": "101Ru", "quadrupole_coupling_size_MHz": 137, "highest_NQR_line_MHz": 40.4}, "Ga": {"Vzz_1e21_V_per_m2": 8.1, "asymmetry": 0.06, "Vzz_axis": "at 51° to its shortest bond (to Sc)", "isotope": "69Ga", "quadrupole_coupling_size_MHz": 33.5, "highest_NQR_line_MHz": 16.7}}}, "structure": {"cell": {"a": 6.118, "b": 11.412, "c": 4.515}, "sites": [["Sc", "2a", 0, 0, 0], ["Sc", "4g", 0.1252, 0.2811, 0], ["Sc", "4h", 0.1722, 0.5968, 0.5], ["Ru", "2c", 0, 0.5, 0], ["Ga", "4h", 0.1249, 0.8488, 0.5]], "relaxed_in": "r²SCAN", "starting_structure": "a calculated one from the Alexandria database"}, "ground_state": {"method": "r²SCAN", "program": "dft", "energy_above_hull_meV_per_atom": 37, "magnetic_order": "none"}, "notes_on_the_results": {"notes": ["Among the atoms of Ga, Vzz lies along 2 different directions.", "By Löwdin's projections, Ga's p orbital along the axis of Vzz holds 0.86 electrons, and the two across it 1.01 each on average. These counts move charge from anions to cations, so they compare only between sites with like neighbours, and to about 0.03 electron. In our tests an imbalance of under 0.2 electron followed the gradient poorly.", "At Sc1, Sc2, Sc3 and Ru, a coarser mesh of k-points may change the gradient by up to a quarter, or by 0.04 × 10²¹ V/m² where it is small."]}, "run_times": {"this_property": ["r²SCAN single point with electric field gradients, 2 runs (16 atoms): 14 s (288 k-points) and 25 s (560 k-points) on 16 vCPUs (AMD EPYC).", "r²SCAN single point (16 atoms, 288 k-points): 20 s on 16 vCPUs (AMD EPYC).", "Together these used 16 vCPU-minutes."]}}